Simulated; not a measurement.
{"formula": "MgCdSe2", "space_group": "P3m1", "property": "Bader charges", "method": {"name": "r²SCAN+rVV10, with Bader's analysis of the density", "program": "our DFT code", "known_error": "In our tests on over 100 crystals, our DFT code's and VASP's mean charges of an element differed by 0.01 e in the median, and by about 0.3 e at most, in perchlorates, where our DFT code's match a calculation with all the electrons."}, "notes": ["Sites are numbered by element in the order of the structure's list, and are given only where an element's atoms differ by 0.05 e or more.", "A Bader charge is not an oxidation state: in a salt it's usually smaller, and in an alloy it also counts how the atoms share the space.", "Our own script averages the atoms' charges, and gives any maximum of the density on a bond between two like atoms of a non-metal or metalloid to those atoms.", "The remaining notes are on the crystal's structure and ground state.", "The gap in r²SCAN+rVV10 is typically 20 to 30% too narrow, by our tests."], "values": {"mean_charges_e": {"Mg": 1.65, "Cd": 0.82, "Se": -1.23}, "charges_of_unlike_sites_e": {"Se1": -1.03, "Se2": -1.44}, "mean_basin_volumes_Å3": {"Mg": 6.9, "Cd": 21.7, "Se": 40.1}}, "structure": {"cell": {"a": 4.262, "c": 6.922}, "sites": [["Mg", "1a", 0, 0, 0], ["Cd", "1b", "1/3", "2/3", 0.4932], ["Se", "1a", 0, 0, 0.6285], ["Se", "1b", "1/3", "2/3", 0.1111]], "relaxed_in": "r²SCAN+rVV10", "starting_structure": "a calculated one from the Open Quantum Materials Database"}, "ground_state": {"method": "r²SCAN+rVV10", "program": "our DFT code", "energy_above_hull_meV_per_atom": 13, "magnetic_order": "none"}, "run_times": {"this_property": ["Our DFT code, r²SCAN+rVV10 single point with Bader charges (4 atoms, 450 k-points): 12 s on 4 vCPUs (AMD EPYC)."]}}